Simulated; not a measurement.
{"formula": "ZrTiNi2Sn2", "space_group": "Pm", "property": "effective masses", "method": {"name": "r²SCAN without spin–orbit coupling or phonons, as the bare bands' conductivity masses, averaged over each edge's carriers at 300 K", "program": "The DFT code and BoltzTraP2 26.3.1", "known_error": "We have no test on the edges of a gap that may lie between d levels, whose masses depend strongly on the functional."}, "notes": ["A carrier's mass is the harmonic mean over directions.", "The distance to the next band is the least at one k-point, among the states within 0.1 eV of the edge.", "The remaining notes are on the crystal's structure and ground state.", "In an intermetallic compound, boride, carbide or silicide of a transition metal, the gap in r²SCAN can be too wide as well as too narrow."], "structure": {"cell": {"a": 8.508, "b": 4.253, "c": 12.756, "beta": 109.45}, "sites": [["Zr", "1a", 0, 0, 0], ["Zr", "1a", 0.25, 0, 0.5004], ["Zr", "1a", 0.5008, 0, 0.0019], ["Zr", "1b", 0.1253, 0.5, 0.7502], ["Ti", "1a", 0.7484, 0, 0.4987], ["Ti", "1b", 0.3758, 0.5, 0.2516], ["Ti", "1b", 0.6238, 0.5, 0.7486], ["Ti", "1b", 0.8745, 0.5, 0.2502], ["Ni", "1a", 0.1868, 0, 0.8753], ["Ni", "1a", 0.4401, 0, 0.3734], ["Ni", "1a", 0.6869, 0, 0.8717], ["Ni", "1a", 0.9326, 0, 0.3735], ["Ni", "1b", 0.0639, 0.5, 0.1308], ["Ni", "1b", 0.3183, 0.5, 0.626], ["Ni", "1b", 0.5668, 0.5, 0.1313], ["Ni", "1b", 0.8066, 0.5, 0.6217], ["Sn", "1a", 0.1254, 0, 0.2518], ["Sn", "1a", 0.3811, 0, 0.7505], ["Sn", "1a", 0.6267, 0, 0.2537], ["Sn", "1a", 0.8661, 0, 0.7447], ["Sn", "1b", 0.2527, 0.5, 0.0057], ["Sn", "1b", 0.5043, 0.5, 0.4978], ["Sn", "1b", 0.7501, 0.5, 0.0002], ["Sn", "1b", 0.9915, 0.5, 0.4966]], "relaxed_in": "r²SCAN", "starting_structure": "a calculated one from the Open Quantum Materials Database"}, "values": {"electron_mass_mₑ": 0.73, "electron_masses_by_direction_mₑ": {"along b": 0.71, "at 7° from a": 0.73, "at 7° from the normal to the ab plane": 0.75}, "electron_density_of_states_mass_mₑ": 1.9, "effective_density_of_conduction_states_at_300_K_per_cm3": 6.4e+19, "conduction_bottom_at": "Γ", "distance_to_the_next_conduction_band_eV": 0.0, "hole_mass_mₑ": 1.1, "hole_masses_by_direction_mₑ": {"along b": 1.1, "at 10° from [10−1]": 1.1, "at 14° from [101]": 1.2}, "hole_density_of_states_mass_mₑ": 3.7, "effective_density_of_valence_states_at_300_K_per_cm3": 1.8e+20, "valence_top_at": "Γ", "distance_to_the_next_valence_band_eV": 0.0}, "ground_state": {"method": "r²SCAN", "program": "dft", "energy_above_hull_meV_per_atom": 14, "magnetic_order": "none"}, "notes_on_the_results": {"notes": ["Two bands meet at the valence top, to within 5 meV."]}, "run_times": {"this_property": ["r²SCAN single point with band energies, 6 runs (24 atoms, 60 k-points): from 54 s (bands at 39 k-points) to 2.8 min (bands at 320 k-points) on 16 vCPUs, summing to 13 min.", "BoltzTraP2, band interpolation and Boltzmann transport (24 atoms, 12 bands, 802 irreducible k-points): 25 s on 4 vCPUs (Intel Xeon).", "Together these used 3.4 vCPU-hours."]}}